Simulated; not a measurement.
{"formula": "AgPF6", "space_group": "R-3m", "property": "dielectric response", "method": {"name": "r²SCAN perturbation theory for the field, and r²SCAN+rVV10 finite displacements for the vibrations, at 0 K", "program": "dft"}, "notes": ["The indices and the reflectance, at normal incidence, hold well below the gap and above the vibrations, and the polarisability is by Clausius and Mossotti's relation. A single permittivity is a mean over directions, and the single index and the reflectance follow from the mean electronic permittivity. The principal indices are listed lowest first, and the birefringence is their spread.", "Tensors have x along a and y in the plane of a and b, and a Born tensor is that of the atom at its site's listed position, with a row for each direction of the field.", "The listed frequencies are harmonic, at Γ and transverse, with each degenerate set given once, and a negative one is imaginary. Stability away from Γ wasn't calculated.", "The remaining notes are on the crystal's structure and ground state.", "r²SCAN+rVV10 puts Cu's and Ag's filled d levels too high, so such a compound's gap is typically 1 to 2 eV too narrow, and can close."], "caution": "The crystal's structure or ground state is in some doubt; see the notes after the results.", "values": {"static_permittivity": null, "electronic_permittivity": 2.24, "ionic_permittivity": null, "refractive_index": 1.5, "principal_refractive_indices": [1.49, 1.49, 1.515], "birefringence": 0.025, "reflectance_below_the_gap": 0.04, "electronic_polarisability_Å3_per_formula_unit": 6.4, "static_permittivity_tensor": null, "electronic_permittivity_tensor": [[2.22, 0, 0], [0, 2.22, 0], [0, 0, 2.29]], "born_charges_e": [{"site": "Ag", "mean": 1.47, "tensor": [[1.43, 0, 0], [0, 1.43, 0], [0, 0, 1.57]]}, {"site": "P", "mean": 4.11, "tensor": [[3.96, 0, 0], [0, 3.96, 0], [0, 0, 4.41]]}, {"site": "F", "mean": -0.93, "tensor": [[-1.05, 0.26, -0.24], [0.26, -0.74, 0.14], [-0.24, 0.14, -1.0]]}], "infrared_active_frequencies_cm-1": [64, 120, 321, 533, 551, 791, 792], "permittivity_that_each_adds": null, "other_optical_frequencies_cm-1": [-51, 98, 328, 468, 470, 552, 734], "highest_polar_longitudinal_frequency_cm-1": 911}, "structure": {"cell": {"a": 6.956, "c": 6.546}, "sites": [["Ag", "3a", 0, 0, 0], ["P", "3b", 0, 0, 0.5], ["F", "18h", 0.1091, 0.8909, 0.6439]], "relaxed_in": "r²SCAN+rVV10", "starting_structure": "a calculated one from the Alexandria database"}, "ground_state": {"method": "r²SCAN+rVV10", "program": "dft", "energy_above_hull_meV_per_atom": 0, "magnetic_order": "none"}, "notes_on_the_results": {"notes": ["The static permittivity is too unsure to count as a result. A vibration at Γ is imaginary, at 51i cm⁻¹, so in r²SCAN+rVV10 the crystal would distort, unless zero-point motion or heat holds it. The ions' response holds only at a minimum. Moving the atoms along the vibration at 51i cm⁻¹ would lower the space group to R-3. As calculated, the static permittivity would be 7.79 in the plane of a and b and 5.58 along c, with a mean of 7.05.", "The lowest optical vibration's kinetic energy is 100% F, and the highest one's 58% P and 41% F.", "The structure's symmetry forbids piezoelectricity.", "The remaining notes are on the crystal's structure and ground state.", "The crystal's relaxation began in space group C2/m with 8 atoms in the primitive cell, and ended within 0.03 Å of the higher symmetry of space group R-3m.", "The crystal's strongest bonds, judged by their lengths, formed layers before its relaxation, and now form a three-dimensional network."], "on_the_method": {"known_error": "In our tests against measurements, in r²SCAN, electronic permittivities under 5, in transition metals' compounds, were typically 10% off (4 crystals)."}}, "run_times": {"this_property": ["r²SCAN+rVV10 finite-difference Γ-point phonons with their ground state (8 atoms, 96 k-points): 24 s on 16 vCPUs (Intel Xeon).", "r²SCAN DFPT permittivity and Born charges with their ground state (8 atoms, 96 k-points, further k-points of its own for the field's response): 7 s on 16 vCPUs (AMD EPYC).", "Together these used 8.3 vCPU-minutes."]}}